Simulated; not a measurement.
{"formula": "Bi2SnO5", "space_group": "Pnma", "property": "pair of antisites", "of": {"defect": "Bi and Sn on each other's sites", "charge": 0}, "method": {"name": "r²SCAN supercell, relaxed in a fixed cell", "program": "dft", "known_error": "It wasn't checked against measurement; in our tests larger cells changed it by up to 0.52 eV, and may change it by more where the two atoms aren't neighbours or leave their sites."}, "notes": ["Only the neutral defect was calculated, though in a crystal with a gap a charged one may cost less.", "An element's sites are numbered in the order in which the structure lists them.", "The values leave out spin–orbit coupling.", "The remaining notes are on the crystal's structure and ground state.", "The gap in r²SCAN is typically 20 to 30% too narrow, by our tests.", "With spin–orbit coupling a gap in r²SCAN is usually too narrow, so it needn't be nearer the real one than the gap without."], "caution": "The crystal's structure or ground state is in some doubt; see the notes after the results.", "values": {"energy_to_exchange_two_nearby_atoms_eV": null}, "structure": {"cell": {"a": 8.05, "b": 3.823, "c": 15.898}, "sites": [["Bi", "4c", 0.1333, 0.25, 0.079], ["Bi", "4c", 0.1758, 0.25, 0.7461], ["Sn", "4c", 0.0968, 0.25, 0.4261], ["O", "4c", 0.226, 0.25, 0.3159], ["O", "4c", 0.308, 0.25, 0.4972], ["O", "4c", 0.3749, 0.25, 0.1429], ["O", "4c", 0.3989, 0.25, 0.6717], ["O", "4c", 0.4351, 0.25, 0.9577]], "relaxed_in": "r²SCAN", "starting_structure": "a calculated one from the Alexandria database"}, "ground_state": {"method": "r²SCAN", "program": "dft", "energy_above_hull_meV_per_atom": 87, "magnetic_order": "none"}, "notes_on_the_results": {"notes": ["Its energy isn't settled. Of the 73 atoms over 5.0 Å away, it moves 6 by more than the 0.5 Å that is allowed. The largest such move is O's 0.79 Å, so the supercell may be too small for it, or the crystal unstable. The crystal itself has a lower form, into which the defect lets it relax. With both atoms back on their own sites, the supercell of 128 atoms relaxes to 27 meV per atom under the crystal, or 3.45 eV in all. There O has moved furthest, by 1.19 Å, and to within 0.1 Å the space group is P2_1. In a supercell of 128 atoms that repeats every 11.1 Å, the calculation gave 0.73 eV for the exchange of Bi1–Sn (3.78 Å). The swap is set against the supercell relaxed without it, which lies 3.45 eV under the undistorted crystal. A lone swap's energy in this crystal may be very different, so nothing here counts as a value. A learned potential (PET-OMat) finds the crystal itself ready to distort, as DFT does, so DFT started from the undistorted crystal. Other minima weren't looked for, and one may be lower.", "The remaining notes are on the crystal's structure and ground state.", "The ground state's band edges weren't searched for again with spin–orbit coupling, so its gap with that may be too wide."]}, "run_times": {"this_property": ["The learned potential PET-OMat, relaxations of a supercell with an antisite pair (128 atoms, 4 defect positions): 2.1 min on 16 vCPUs (AMD EPYC).", "r²SCAN relaxation in a fixed cell, 5 runs (128 atoms, 4 k-points): from 91 s (16 steps) to 3.1 min (20 steps) on 16 vCPUs (AMD EPYC), summing to 11 min.", "r²SCAN single point, 10 runs (128 atoms): from 42 s (4 k-points, spin-polarised) to 87 s (8 k-points) on 16 vCPUs (AMD EPYC), summing to 11 min.", "r²SCAN single point, 2 runs (32 atoms): 21 s (16 k-points) and 36 s (32 k-points) on 4 vCPUs (AMD EPYC).", "Together these used 6.5 vCPU-hours.", "Its runs, timed or not, include those on the perfect crystal."]}}